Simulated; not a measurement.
{"formula": "Mg3Pd", "space_group": "Pmmn", "property": "relaxed structure and formation energy", "method": {"name": "r²SCAN", "program": "dft", "known_error": "On alloys and other crystals with few anions or none in our tests, it missed measured formation enthalpies by 0.05 eV per atom and volumes by 1.5% on average. Its competing phases and elements may have used any of our builds. Put on one zero, their energies agreed within 0.13 meV per atom in nine of ten, but about one magnetic run in fifty ended in another state."}, "notes": ["A learned potential took the relaxation's first steps, and DFT finished it. No distortion of lower symmetry was looked for, except any that an order of spins or orbitals brings, so the crystal may be unstable against one.", "The hull is built from a list of measured and predicted phases of these elements, in the same method. Most of those were relaxed by a learned potential and then loosely by DFT, which in a few left the potential's cell as it was.", "In our tests the cohesive energies of 22 transition metals missed by 0.4 eV per atom on average, and a compound carries its elements' errors in proportion.", "The states at the Fermi level are averaged over about 0.1 eV.", "A label such as Mg1 counts that element's sites, in the structure's order.", "The formation energy is relative to hcp Mg and fcc Pd (ferromagnetic in r²SCAN, unlike the real metal; the moments lower that metal by about 10 meV per Pd atom)."], "structure": {"origin_choice": 2, "cell": {"a": 4.745, "b": 5.851, "c": 5.239}, "sites": [["Mg", "2a", 0.25, 0.25, 0.1299], ["Mg", "4e", 0.25, 0.5013, 0.6638], ["Pd", "2b", 0.25, 0.75, 0.1761]], "relaxed_in": "r²SCAN", "before_relaxation": {"source": "a calculated one from the Open Quantum Materials Database", "space_group": "Pmmn", "origin_choice": 2, "cell": {"a": 4.766, "b": 5.929, "c": 5.183}, "sites": [["Mg", "2a", 0.25, 0.25, 0.1384], ["Mg", "4e", 0.25, 0.5014, 0.6698], ["Pd", "2b", 0.25, 0.75, 0.1794]]}}, "values": {"formation_energy_eV_per_atom": -0.373, "energy_above_hull_meV_per_atom": 46, "cohesive_energy_eV_per_atom": 2.68, "band_gap_eV": 0.0, "states_at_fermi_level_per_eV_per_atom": 0.38, "unenhanced_sommerfeld_coefficient_mJ_per_K2_per_mol_of_atoms": 0.88, "density_g_per_cm3": 4.09, "volume_Å3_per_atom": 18.18, "magnetic_order": "none", "dimensions_of_bonding": 3, "is_polar": false, "nearest_neighbours_Å": {"Mg–Mg": 2.85, "Mg–Pd": 2.86}, "neighbours": {"Mg1": "8 Mg (2 at 2.85, 4 at 2.99 and 2 at 3.16 Å) and 4 Pd (2 at 2.86 and 2 at 2.94 Å) [anticuboctahedron]", "Mg2": "8 Mg at 2.85 to 3.16 Å and 4 Pd (2 at 2.91, 1 at 2.94 and 1 at 3.05 Å) [anticuboctahedron]", "Pd": "12 Mg at 2.86 to 3.05 Å [anticuboctahedron]"}, "lowest_mixture_of_other_formulas": [{"formula": "Mg5Pd2", "space_group": "P6_3/mmc", "share_of_atoms": 0.515, "formation_energy_eV_per_atom": -0.468, "structure_is_from": "the Materials Project"}, {"formula": "Mg26Pd7", "space_group": "Fm-3", "share_of_atoms": 0.485, "formation_energy_eV_per_atom": -0.366, "structure_is_by_analogy": true}], "energy_above_that_mixture_meV_per_atom": 46}, "measured": ["Measured on Mg3Pd (P63cm): volume 19.39 Å³/atom (293 K, diffraction)."], "notes_on_the_results": {"notes": ["Another structure of this formula, a measured one (COD 8102899) in space group P6_3cm, lies 43 meV per atom below the crystal. That structure has a formation energy of −0.416 eV per atom and 19.2 Å³ per atom, and is listed with 24 atoms in its primitive cell. On its own mesh of k-points, that structure's gap is zero in r²SCAN.", "No lower state came from starting with parallel or opposed spins."]}, "run_times": {"relaxation_and_ground_state": ["The learned potential PET-MAD, first guess at the structure, which DFT may not use (8 atoms): 12 s on 4 vCPUs (AMD EPYC).", "r²SCAN single point, 8 runs (8 atoms): from 10 s (72 k-points, spin-polarised) to 30 s (240 k-points, spin-polarised, light settings) on 4 vCPUs (Intel Xeon), summing to 2.2 min.", "r²SCAN single point, 4 runs (16 atoms, spin-polarised, light settings): from 7 s to 13 s (both of those: 120 k-points) on 16 vCPUs (Intel Xeon), summing to 43 s.", "r²SCAN relaxation, 2 runs (8 atoms, 5 steps): 7 s (280 k-points) and 10 s (588 k-points) on 16 vCPUs (Intel Xeon).", "r²SCAN single point with band energies (8 atoms, 300 k-points, bands at 270 k-points): 7 s on 16 vCPUs (Intel Xeon).", "Together these used 28 vCPU-minutes."]}}